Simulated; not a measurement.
{"formula": "La3Fe13B2", "space_group": "P6/mmm", "property": "Bader charges", "method": {"name": "r²SCAN, with Bader's analysis of the density", "program": "our DFT code", "known_error": "In our tests on over 100 crystals, our DFT code's and VASP's mean charges of an element differed by 0.01 e in the median, and by about 0.3 e at most, in perchlorates, where our DFT code's match a calculation with all the electrons."}, "notes": ["Sites are numbered by element in the order of the structure's list, and are given only where an element's atoms differ by 0.05 e or more.", "A Bader charge is not an oxidation state: in a salt it's usually smaller, and in an alloy it also counts how the atoms share the space.", "Our own script averages the atoms' charges, and gives any maximum of the density on a bond between two like atoms of a non-metal or metalloid to those atoms.", "Electrons between the atoms, as in an electride, count as an atom's unless the density has a maximum there.", "The remaining notes are on the crystal's structure and ground state.", "r²SCAN puts the magnetic metals Cr, Fe and Co too low in energy beside many of their compounds, so one that has been made can seem unstable, most of all where that element is among its competing phases.", "r²SCAN can give a metal moments that are too large, or that the real one lacks, and can choose the wrong order."], "values": {"mean_charges_e": {"La": 1.32, "Fe": -0.17, "B": -0.89}, "charges_of_unlike_sites_e": {"Fe1": -0.29, "Fe2": -0.23, "Fe3": -0.06}, "mean_basin_volumes_Å3": {"La": 20.0, "Fe": 14.0, "B": 9.9}}, "structure": {"cell": {"a": 5.209, "c": 11.163}, "sites": [["La", "1a", 0, 0, 0], ["La", "2e", 0, 0, 0.3278], ["Fe", "3g", 0.5, 0, 0.5], ["Fe", "4h", "1/3", "2/3", 0.3157], ["Fe", "6i", 0.5, 0, 0.1345], ["B", "2c", "1/3", "2/3", 0]], "relaxed_in": "r²SCAN", "starting_structure": "a guess, made by putting other elements into another crystal's structure, and relaxing or resizing it with learned potentials"}, "ground_state": {"method": "r²SCAN", "program": "our DFT code", "energy_above_hull_meV_per_atom": 110, "magnetic_order": "ferromagnetic"}, "run_times": {"this_property": ["Our DFT code, r²SCAN single point with Bader charges (18 atoms, 600 k-points, spin-polarised): 59 s on 16 vCPUs (Intel Xeon)."]}}